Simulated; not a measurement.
{"formula": "RbYCuCl5", "space_group": "C2/c", "property": "refractive index and optical absorption", "method": {"name": "r²SCAN+rVV10 by independent particles, moved to HSE06's gap, without excitons, local fields, phonons or spin–orbit coupling", "program": "dft", "known_error": "In our tests on 54 crystals with direct gaps over 1.2 eV, it missed the refractive index measured below the gap by 3% on average, while Abbe numbers were about a quarter too high, and absorption near the edge was often only half the measured."}, "notes": ["The onsets share the error of HSE06's gap. In our tests on 80 compounds of Cu or Ag, HSE06 missed the measured gap by 0.35 eV on average, and was usually too narrow.", "The remaining notes are on the crystal's structure and ground state.", "r²SCAN binds monovalent Cu in halides too weakly against divalent Cu and the metal, by 0.3 to 0.5 eV for each Cu atom in our tests against measurement. So it makes the real CuCl, CuBr and CuI unstable, and halides with less Cu too stable.", "r²SCAN+rVV10 puts Cu's and Ag's filled d levels too high, so such a compound's gap is typically 1 to 2 eV too narrow, and can close."], "structure": {"cell": {"a": 8.603, "b": 11.575, "c": 9.736, "beta": 111.14}, "sites": [["Rb", "4e", 0, 0.3579, 0.25], ["Y", "4a", 0, 0, 0], ["Cu", "4e", 0, 0.6876, 0.25], ["Cl", "4e", 0, 0.0833, 0.25], ["Cl", "8f", 0.1125, 0.2046, 0.61], ["Cl", "8f", 0.1927, 0.4225, 0.9369]], "relaxed_in": "r²SCAN+rVV10", "starting_structure": "a calculated one from the Alexandria database"}, "values": {"refractive_index_at_long_wavelengths": 1.73, "electronic_permittivity": 2.99, "refractive_index_at_589_nm": 1.76, "refractive_index_at_589_nm_by_polarisation": {"at 26° from c": 1.73, "at 47° from a": 1.78, "along b": 1.79}, "birefringence_at_long_wavelengths": 0.043, "birefringence_at_589_nm": 0.054, "abbe_number": 28, "onset_of_direct_absorption_at_1_per_μm_eV": 3.99, "onset_above_band_gap_eV": 0.08, "onset_of_direct_absorption_at_10_per_μm_eV": 4.42, "direct_absorption_at_589_nm_per_μm": 0, "efficiency_of_an_ideal_solar_cell_0.5_μm_thick_by_direct_absorption_percent": 0.0}, "ground_state": {"method": "r²SCAN+rVV10", "program": "dft", "energy_above_hull_meV_per_atom": 55, "magnetic_order": "none"}, "notes_on_the_results": {"notes": ["Every transition is moved up by 1.46 eV, which makes the least direct gap 3.90 eV, as in HSE06. That is also its band gap.", "The transition across r²SCAN+rVV10's least direct gap, at Γ, is weak: its Kane energy 2|p|²/m is 0.07 eV, as a mean over polarisations. No transition at that point up to 3.0 eV higher has a mean Kane energy of 1 eV.", "Some polarisation reaches 1 per μm at 3.96 eV, and at 4.12 eV all of them do, a spread of 0.16 eV. The first polarisation lies along b and the last at 4° from c, 90° apart.", "Up to 11 eV, the mean ε₂, smoothed by 0.1 eV, has peaks of 2.1 at 4.7 eV, 0.49 at 6.3 eV and 3.4 at 7.7 eV."]}, "run_times": {"this_property": ["HSE06 single point with band energies (16 atoms, 24 k-points, bands at 2 k-points): 28 s on 16 vCPUs (Intel Xeon).", "r²SCAN+rVV10 single point with independent-particle optics (16 atoms, 45 k-points, 165 bands, k·p interpolation between the k-points): 2.1 min on 4 vCPUs (Intel Xeon).", "r²SCAN+rVV10 single point with independent-particle optics (16 atoms, 45 k-points, 1 k-point for the optics, 40 empty bands): 60 s on 4 vCPUs (Intel Xeon).", "Together these used 20 vCPU-minutes."]}}